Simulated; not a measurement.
{"formula": "Rb4Np3ZrS8", "space_group": "R-3m", "property": "relaxed structure and formation energy", "method": {"name": "r²SCAN+rVV10", "program": "dft", "known_error": "On compounds of Pa to Cm in our tests, with or without rVV10, it missed over 50 measured formation enthalpies by 0.07 to 0.08 eV per atom and 147 volumes by 2.2% on average."}, "notes": ["A learned potential took the relaxation's first steps, and DFT finished it. No distortion of lower symmetry was looked for, except any that an order of spins or orbitals brings, so the crystal may be unstable against one.", "The values with spin–orbit coupling rest on a further run, with no atom moved and the spins started along c. All the others leave it out. With Pa to Cm we haven't tested the coupling's effect on the formation energy against measurement, and it can differ much between functionals and between programs.", "The hull is built from a list of measured and predicted phases of these elements, in the same method. Most of those were relaxed by a learned potential and then loosely by DFT, which in a few left the potential's cell as it was.", "In our tests the cohesive energies of 22 transition metals missed by 0.4 eV per atom on average, and a compound carries its elements' errors in proportion.", "In our tests the cohesive energies of Th to Cm missed by up to 1 eV per atom.", "The states at the Fermi level are averaged over about 0.1 eV.", "A label such as Rb1 counts that element's sites, in the structure's order.", "The formation energy is relative to bcc Rb, α-Np, ω-Zr (lower in r²SCAN+rVV10 than its usual form) and orthorhombic S₈.", "Our list of phases has no other structure of this formula, so none was compared.", "A partly filled 5f shell has several states in r²SCAN, and a calculation can end in one that is up to 0.1 eV per atom above the lowest, with another gap and another ranking of the magnetic orders. In our tests, r²SCAN's volumes for metals with moments on uranium, plutonium or americium ran from 6% too small to 15% too large.", "The moments on neptunium are the spins alone, without the orbital moment, which opposes the spin and is usually as large or larger. The real moments on neptunium, and their order, may be quite different, and in many such metals they vanish.", "Neptunium has no stable isotope, so this crystal is radioactive.", "DFT can miss strong correlation in the 5f bands of neptunium, so the real states at the Fermi level may be quite different.", "r²SCAN+rVV10 can give a metal moments that are too large, or that the real one lacks, and can choose the wrong order."], "caution": "Some of these results are doubtful; see the notes after them.", "values": {"formation_energy_eV_per_atom": -1.863, "energy_above_hull_meV_per_atom": 23, "cohesive_energy_eV_per_atom": 4.9, "band_gap_eV": 0.0, "states_at_fermi_level_per_eV_per_atom": 0.17, "unenhanced_sommerfeld_coefficient_mJ_per_K2_per_mol_of_atoms": 0.39, "density_g_per_cm3": 5.35, "volume_Å3_per_atom": 27.19, "magnetic_order": "antiferromagnetic", "kind_of_order_is_decided_in_this_method": false, "net_moment_μB_per_formula_unit": 0.0, "formation_energy_with_spin_orbit_eV_per_atom": -1.811, "band_gap_with_spin_orbit_eV": 0.0, "states_at_fermi_level_with_spin_orbit_per_eV_per_atom": 0.22, "dimensions_of_bonding": 3, "is_polar": false, "nearest_neighbours_Å": {"Zr–S": 2.66, "Np–S": 2.8, "Rb–S": 3.27}, "neighbours": {"Rb1": "6 S at 3.40 Å [RbS₆ octahedron, angles 78 to 102°]", "Rb2": "6 S at 3.27 Å", "Np": "6 S (2 at 2.80 and 4 at 2.83 Å) [NpS₆ octahedron, angles 82 to 98°]", "Zr": "6 S at 2.66 Å [ZrS₆ octahedron]", "S1": "3 Np at 2.80 Å and 3 Rb at 3.27 Å", "S2": "1 Zr at 2.66 Å, 2 Np at 2.83 Å and 3 Rb (2 at 3.27 and 1 at 3.40 Å)"}, "lowest_mixture_of_other_formulas": [{"formula": "RbNpS2", "space_group": "R-3m", "share_of_atoms": 0.75, "formation_energy_eV_per_atom": -1.922, "structure_is_from": "Alexandria"}, {"formula": "Rb2ZrS3", "space_group": "C2/c", "share_of_atoms": 0.188, "formation_energy_eV_per_atom": -1.735, "structure_is_from": "Alexandria"}, {"formula": "ZrS", "space_group": "P-6m2", "share_of_atoms": 0.062, "formation_energy_eV_per_atom": -1.906, "structure_is_by_analogy": true}], "energy_above_that_mixture_meV_per_atom": 23}, "structure": {"cell": {"a": 8.125, "c": 22.833}, "sites": [["Rb", "3a", 0, 0, 0], ["Rb", "9e", 0.5, 0, 0], ["Np", "9d", 0.5, 0, 0.5], ["Zr", "3b", 0, 0, 0.5], ["S", "6c", 0, 0, 0.2334], ["S", "18h", 0.1577, 0.8423, 0.5645]], "relaxed_in": "r²SCAN+rVV10", "before_relaxation": {"source": "a calculated one from the Alexandria database", "space_group": "R-3m", "cell": {"a": 8.065, "c": 23.113}, "sites": [["Rb", "3a", 0, 0, 0], ["Rb", "9e", 0.5, 0, 0], ["Np", "9d", 0.5, 0, 0.5], ["Zr", "3b", 0, 0, 0.5], ["S", "6c", 0, 0, 0.2312], ["S", "18h", 0.1605, 0.8395, 0.5634]]}}, "notes_on_the_results": {"notes": ["Through its 6 S, Np shares edges with 4 Np and 2 Zr. Through its 6 S, Zr shares edges with 6 Np. That count leaves out Rb.", "The magnetic order is undecided, since the lowest states are too close to rank with confidence.", "The Zr ions lie on a symmetry axis and, by a rough count from the net moment, may have their d level partly filled, and no run started from a Jahn–Teller distortion that alternates from ion to ion. So r²SCAN+rVV10 could have missed a gap that needs such a distortion, or an order of the orbitals or charges."]}, "run_times": {"relaxation_and_ground_state": ["The learned potential PET-OMat, first guess at the structure, which DFT may not use (16 atoms): 7 s on 4 vCPUs (Intel Xeon).", "r²SCAN+rVV10 single point (16 atoms, 25 k-points, spin-polarised): 8.5 min on 4 vCPUs (Intel Xeon).", "r²SCAN+rVV10 single point, 12 runs (spin-polarised): from 34 s (16 atoms, 100 k-points, light settings) to 11 min (16 atoms, 8×8×8 k-mesh) on 16 vCPUs, summing to 37 min.", "r²SCAN+rVV10 single point (32 atoms, 256 k-points, spin-polarised): 20 min on 32 vCPUs (Intel Xeon).", "r²SCAN+rVV10 relaxation, with its SCF unconverged (16 atoms, 100 k-points, spin-polarised, 2 steps): 7.6 min on 16 vCPUs (Intel Xeon).", "r²SCAN+rVV10 relaxation (16 atoms, 100 k-points, spin-polarised, 7 steps): 21 min on 16 vCPUs (Intel Xeon).", "r²SCAN+rVV10 single point with band energies, with its SCF unconverged (32 atoms, 256 k-points, bands at 35 k-points, spin-polarised): 18 min on 16 vCPUs (Intel Xeon).", "r²SCAN+rVV10 single point with band energies (32 atoms, 256 k-points, bands at 35 k-points, spin-polarised): 13 min on 32 vCPUs (AMD EPYC).", "r²SCAN+rVV10 single point with density of states (32 atoms, 36 k-points, 288-point k-mesh for the density of states, spin-polarised): 8.7 min on 16 vCPUs (AMD EPYC).", "r²SCAN+rVV10+SOC single point with density of states (32 atoms, 36 k-points, 288-point k-mesh for the density of states): 87 min on 16 vCPUs (Intel Xeon).", "Together these used 66 vCPU-hours."]}}